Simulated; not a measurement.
{"formula": "SrSeO3", "space_group": "P2_1/m", "property": "electronic permittivity and Born charges", "method": {"name": "HSE06 perturbation theory, with the ions held, on the structure from r²SCAN", "program": "dft", "known_error": "In our tests of HSE06 on 19 crystals without moments, the electronic permittivity was typically 2% from the measured one, and at worst 35% too low."}, "notes": ["The indices and the reflectance, at normal incidence, hold well below the gap and above the vibrations, and the polarisability is by Clausius and Mossotti's relation. A single permittivity is a mean over directions, and the single index and the reflectance follow from the mean electronic permittivity. The principal indices are listed lowest first, and the birefringence is their spread.", "Tensors have x along a and y in the plane of a and b, and a Born tensor is that of the atom at its site's listed position, with a row for each direction of the field. An element's sites are numbered in the structure's order.", "The structure's stability wasn't tested in HSE06.", "The remaining notes are on the crystal's structure and ground state.", "The gap in r²SCAN is typically 20 to 30% too narrow, by our tests."], "values": {"electronic_permittivity": 3.12, "refractive_index": 1.77, "principal_refractive_indices": [1.699, 1.786, 1.815], "birefringence": 0.117, "reflectance_below_the_gap": 0.077, "electronic_polarisability_Å3_per_formula_unit": 7.57, "electronic_permittivity_tensor": [[3.21, 0, 0.17], [0, 3.19, 0], [0.17, 0, 2.97]], "born_charges_e": [{"site": "Sr", "mean": 2.58, "tensor": [[2.59, 0, 0.11], [0, 2.5, 0], [0.04, 0, 2.66]]}, {"site": "Se", "mean": 2.46, "tensor": [[2.64, 0, 0.6], [0, 2.78, 0], [0.59, 0, 1.98]]}, {"site": "O1", "mean": -1.7, "tensor": [[-2.66, 0, -0.14], [0, -1.19, 0], [-0.62, 0, -1.24]]}, {"site": "O2", "mean": -1.67, "tensor": [[-1.28, -0.28, -0.28], [-0.04, -2.04, -0.73], [-0.01, -0.24, -1.7]]}]}, "structure": {"cell": {"a": 4.469, "b": 5.476, "c": 6.55, "beta": 107.23}, "sites": [["Sr", "2e", 0.1563, 0.25, 0.2997], ["Se", "2e", 0.4326, 0.25, 0.8422], ["O", "2e", 0.8275, 0.25, 0.8899], ["O", "4f", 0.3222, 0.0103, 0.6708]], "relaxed_in": "r²SCAN", "starting_structure": "a measured one from the Crystallography Open Database"}, "ground_state": {"method": "r²SCAN", "program": "dft", "energy_above_hull_meV_per_atom": 0, "magnetic_order": "none"}, "run_times": {"this_property": ["HSE06 single point (10 atoms, 20 k-points): 9 s on 16 vCPUs (Intel Xeon).", "HSE06 DFPT permittivity and Born charges with their ground state (10 atoms, 20 k-points): 2.2 min on 16 vCPUs (AMD EPYC).", "Together these used 37 vCPU-minutes."]}}